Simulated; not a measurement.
{"series": "Ions by the loss of H from MoH₄₋ₙClₙ, in the gas", "what_changes": "the number of H ligands that Cl replaces, n", "about": "These values are gathered from the members' own records, and the series may have further members that aren't given here. A pair of members is compared in the methods that have both. The methods disagree on it if two put it in opposite orders, each by more than any stated margin, and it's otherwise too close to tell if one is within that margin. Signs are counted likewise. A percentage is null where the mean size is within the margin. Agreement between methods doesn't show that they're right.", "quantities": [{"quantity": "the threshold at 0 K of dissociative attachment, with the electron on what is lost, in eV", "methods_and_checks": ["A threshold is the least energy that an electron has to bring for the parts at rest, with no barrier or resonance calculated, and a negative one means that the step gives out energy. Single points in PySCF, in a triple-zeta basis with diffuse functions (quadruple zeta for CCSD(T)), on ωB97X-D3(BJ) structures, with a shared spin–orbit shift and, unless the value is vertical, zero-point energy. A member may never have been made. Each ion has the lowest form that any start reached. Other isomers weren't searched for, and may lie lower. Thresholds of attachment aren't checked against measurements."], "members": [{"member": "e⁻ + MoH4 → MoH3 + H⁻", "ωB97M-V": 1.69, "PBE0-D3(BJ)": 1.77, "r²SCAN-D4": 1.81, "B2GP-PLYP-D3(BJ)": 1.89, "CCSD(T)": 1.73}, {"member": "e⁻ + MoH2Cl2 → MoHCl2 + H⁻", "ωB97M-V": 1.71, "PBE0-D3(BJ)": 1.82, "r²SCAN-D4": 1.89, "B2GP-PLYP-D3(BJ)": 1.95, "CCSD(T)": 1.77}, {"member": "e⁻ + MoHCl3 → MoCl3 + H⁻", "ωB97M-V": 1.59, "PBE0-D3(BJ)": 1.73, "r²SCAN-D4": 1.82, "B2GP-PLYP-D3(BJ)": 1.87, "CCSD(T)": 1.68}], "agreement": {"margin": 0.05, "all methods": {"on_each_member's_sign": {"agree": 3, "disagree": 0}, "on_each_pair's_order": {"agree": 1, "disagree": 0, "too_close_to_tell": 2}}, "PBE0-D3(BJ) against ωB97M-V": {"on_each_member's_sign": {"agree": 3, "disagree": 0}, "on_each_pair's_order": {"agree": 1, "disagree": 0, "too_close_to_tell": 2}, "mean_difference": 0.11, "mean_absolute_difference_as_percent_of_the_mean_size": 6.6, "mean_absolute_difference_in_changes_between_members_as_percent_of_their_mean_size": 50.0}, "r²SCAN-D4 against ωB97M-V": {"on_each_member's_sign": {"agree": 3, "disagree": 0}, "on_each_pair's_order": {"agree": 1, "disagree": 0, "too_close_to_tell": 2}, "mean_difference": 0.177, "mean_absolute_difference_as_percent_of_the_mean_size": 10.6, "mean_absolute_difference_in_changes_between_members_as_percent_of_their_mean_size": 91.7}, "B2GP-PLYP-D3(BJ) against ωB97M-V": {"on_each_member's_sign": {"agree": 3, "disagree": 0}, "on_each_pair's_order": {"agree": 1, "disagree": 0, "too_close_to_tell": 2}, "mean_difference": 0.24, "mean_absolute_difference_as_percent_of_the_mean_size": 14.4, "mean_absolute_difference_in_changes_between_members_as_percent_of_their_mean_size": 66.7}, "CCSD(T) against ωB97M-V": {"on_each_member's_sign": {"agree": 3, "disagree": 0}, "on_each_pair's_order": {"agree": 1, "disagree": 0, "too_close_to_tell": 2}, "mean_difference": 0.0633, "mean_absolute_difference_as_percent_of_the_mean_size": 3.8, "mean_absolute_difference_in_changes_between_members_as_percent_of_their_mean_size": 41.7}}}, {"quantity": "the threshold at 0 K of dissociative ionisation, in eV", "methods_and_checks": ["A threshold is the least energy that an electron has to bring for the parts at rest, with no barrier or resonance calculated, and a negative one means that the step gives out energy. Single points in PySCF, in a triple-zeta basis with diffuse functions (quadruple zeta for CCSD(T)), on ωB97X-D3(BJ) structures, with a shared spin–orbit shift and, unless the value is vertical, zero-point energy. A member may never have been made. Each ion has the lowest form that any start reached. Other isomers weren't searched for, and may lie lower. The check that follows covers only the members that are marked as within it. On 16 measured thresholds of dissociative ionisation (of halomethanes, three hydrides and three carbonyls), ωB97M-V is off by a mean of 0.25 eV (2.1%), which passes the limit of 3% that was set beforehand, as do its trends."], "members": [{"member": "e⁻ + MoH4 → MoH3⁺ (rearranged) + H + 2 e⁻", "note": "MoH3⁺ has 1 new H–H contact at a bonding distance (0.78 Å). So this value isn't comparable with an intact ion's.", "ωB97M-V": 9.95, "PBE0-D3(BJ)": 9.89, "r²SCAN-D4": 10.22, "B2GP-PLYP-D3(BJ)": 9.85, "CCSD(T)": 9.93}, {"member": "e⁻ + MoH2Cl2 → MoHCl2⁺ + H + 2 e⁻", "ωB97M-V": 11.31, "PBE0-D3(BJ)": 11.18, "r²SCAN-D4": 11.21, "B2GP-PLYP-D3(BJ)": 11.13, "CCSD(T)": 11.23}, {"member": "e⁻ + MoHCl3 → MoCl3⁺ + H + 2 e⁻", "ωB97M-V": 11.46, "PBE0-D3(BJ)": 11.29, "r²SCAN-D4": 11.27, "B2GP-PLYP-D3(BJ)": 11.24, "CCSD(T)": 11.38}], "agreement": {"margin": 0.05, "all methods": {"on_each_member's_sign": {"agree": 3, "disagree": 0}, "on_each_pair's_order": {"agree": 3, "disagree": 0}}, "PBE0-D3(BJ) against ωB97M-V": {"on_each_member's_sign": {"agree": 3, "disagree": 0}, "on_each_pair's_order": {"agree": 3, "disagree": 0}, "mean_difference": -0.12, "mean_absolute_difference_as_percent_of_the_mean_size": 1.1, "mean_absolute_difference_in_changes_between_members_as_percent_of_their_mean_size": 7.3}, "r²SCAN-D4 against ωB97M-V": {"on_each_member's_sign": {"agree": 3, "disagree": 0}, "on_each_pair's_order": {"agree": 3, "disagree": 0}, "mean_difference": -0.00667, "mean_absolute_difference_as_percent_of_the_mean_size": 1.7, "mean_absolute_difference_in_changes_between_members_as_percent_of_their_mean_size": 30.5}, "B2GP-PLYP-D3(BJ) against ωB97M-V": {"on_each_member's_sign": {"agree": 3, "disagree": 0}, "on_each_pair's_order": {"agree": 3, "disagree": 0}, "mean_difference": -0.167, "mean_absolute_difference_as_percent_of_the_mean_size": 1.5, "mean_absolute_difference_in_changes_between_members_as_percent_of_their_mean_size": 7.9}, "CCSD(T) against ωB97M-V": {"on_each_member's_sign": {"agree": 3, "disagree": 0}, "on_each_pair's_order": {"agree": 3, "disagree": 0}, "mean_difference": -0.06, "mean_absolute_difference_as_percent_of_the_mean_size": 0.6, "mean_absolute_difference_in_changes_between_members_as_percent_of_their_mean_size": 4.0}}}, {"quantity": "the threshold at 0 K of dissociative attachment, with the electron on what remains, in eV", "methods_and_checks": ["A threshold is the least energy that an electron has to bring for the parts at rest, with no barrier or resonance calculated, and a negative one means that the step gives out energy. Single points in PySCF, in a triple-zeta basis with diffuse functions (quadruple zeta for CCSD(T)), on ωB97X-D3(BJ) structures, with a shared spin–orbit shift and, unless the value is vertical, zero-point energy. A member may never have been made. Each ion has the lowest form that any start reached. Other isomers weren't searched for, and may lie lower. Thresholds of attachment aren't checked against measurements."], "members": [{"member": "e⁻ + MoH4 → MoH3⁻ + H", "ωB97M-V": 1.3, "PBE0-D3(BJ)": 1.24, "r²SCAN-D4": 1.42, "B2GP-PLYP-D3(BJ)": 1.33, "CCSD(T)": 1.24}, {"member": "e⁻ + MoH2Cl2 → MoHCl2⁻ + H", "ωB97M-V": 0.01, "PBE0-D3(BJ)": 0.01, "r²SCAN-D4": 0.23, "B2GP-PLYP-D3(BJ)": 0.07, "CCSD(T)": 0.01}, {"member": "e⁻ + MoHCl3 → MoCl3⁻ + H", "ωB97M-V": -0.16, "PBE0-D3(BJ)": -0.08, "r²SCAN-D4": 0.19, "B2GP-PLYP-D3(BJ)": -0.02, "CCSD(T)": -0.08}], "agreement": {"margin": 0.05, "all methods": {"on_each_member's_sign": {"agree": 1, "disagree": 1, "too_close_to_tell": 1}, "on_each_pair's_order": {"agree": 2, "disagree": 0, "too_close_to_tell": 1}}, "PBE0-D3(BJ) against ωB97M-V": {"on_each_member's_sign": {"agree": 2, "disagree": 0, "too_close_to_tell": 1}, "on_each_pair's_order": {"agree": 3, "disagree": 0}, "mean_difference": 0.00667, "mean_absolute_difference_as_percent_of_the_mean_size": 9.5, "mean_absolute_difference_in_changes_between_members_as_percent_of_their_mean_size": 9.6}, "r²SCAN-D4 against ωB97M-V": {"on_each_member's_sign": {"agree": 1, "disagree": 1, "too_close_to_tell": 1}, "on_each_pair's_order": {"agree": 2, "disagree": 0, "too_close_to_tell": 1}, "mean_difference": 0.23, "mean_absolute_difference_as_percent_of_the_mean_size": 46.9, "mean_absolute_difference_in_changes_between_members_as_percent_of_their_mean_size": 15.8}, "B2GP-PLYP-D3(BJ) against ωB97M-V": {"on_each_member's_sign": {"agree": 1, "disagree": 0, "too_close_to_tell": 2}, "on_each_pair's_order": {"agree": 3, "disagree": 0}, "mean_difference": 0.0767, "mean_absolute_difference_as_percent_of_the_mean_size": 15.6, "mean_absolute_difference_in_changes_between_members_as_percent_of_their_mean_size": 7.5}, "CCSD(T) against ωB97M-V": {"on_each_member's_sign": {"agree": 2, "disagree": 0, "too_close_to_tell": 1}, "on_each_pair's_order": {"agree": 3, "disagree": 0}, "mean_difference": 0.00667, "mean_absolute_difference_as_percent_of_the_mean_size": 9.5, "mean_absolute_difference_in_changes_between_members_as_percent_of_their_mean_size": 9.6}}}]}